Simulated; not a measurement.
{"formula": "Cu6Hg3As4S12", "space_group": "R3", "property": "point defect", "of": {"defect": "La on Hg's site"}, "method": {"name": "DD-RSH-CAM supercell at one k-point, with the atoms held where r²SCAN left them after a search in PBEsol, and corrected for its size", "program": "VASP 6.6.1, with our DFT code for the band gap and the permittivities, and pydefect 0.10.1 for the correction", "known_error": "Seventeen donors' levels were 0.19 eV from measured ones on average, but the six deeper than 0.1 eV were 0.4 off and the worst 1.7."}, "notes": ["Where La has a partly filled d or f shell, its levels are less sure, since its structures and spins come from semilocal functionals, and a hybrid too can misplace such a shell.", "This La has its usual valence at a charge of +1, so at −1 the last electrons may be trapped on the host's atoms beside it. Only the nearest neighbours are listed, so longer bonds may be left out.", "The remaining notes are on the crystal's structure and ground state.", "r²SCAN puts Cu's and Ag's filled d levels too high, so such a compound's gap is typically 0.6 to 1.1 eV too narrow, and can close."], "caution": "Some of these results are doubtful; see the notes after them.", "values": {"host_band_gap_eV": 1.51, "stable_charges": [1, -1], "transition_levels": [{"charges": "+1/-1", "above_valence_band_eV": 1.36, "below_conduction_band_eV": 0.15}]}, "structure": {"cell": {"a": 13.78, "c": 9.332}, "sites": [["Cu", "9b", 0.0347, 0.5964, 0], ["Cu", "9b", 0.0515, 0.1551, 0.6728], ["Hg", "9b", 0.109, 0.3638, 0.9971], ["As", "3a", 0, 0, 0.3093], ["As", "9b", 0.1698, 0.1164, 0.9906], ["S", "9b", 0.0386, 0.6099, 0.754], ["S", "9b", 0.0588, 0.1665, 0.4266], ["S", "9b", 0.11, 0.3448, 0.7197], ["S", "9b", 0.1933, 0.1295, 0.7486]], "relaxed_in": "r²SCAN", "starting_structure": "a measured one from the Crystallography Open Database"}, "ground_state": {"method": "r²SCAN", "program": "our DFT code", "energy_above_hull_meV_per_atom": 29, "magnetic_order": "none"}, "notes_on_the_results": {"notes": ["Those differ slightly, which adds to the error of any difference between the runs, and can by itself fail a check.", "Charges from +1 to −1 were calculated, in a supercell of 50 atoms whose images lie 10.1 Å apart. There, at one mean-value k-point, away from Γ, VASP relaxed eleven defect structures with PBEsol, and then, with r²SCAN, the best at each charge that the defect held. A relaxation stops, often at its first step in the second functional, once it is predicted to gain under 4 meV more in the first or 8 meV in the second, and that gain is counted. One that runs out of steps may have up to 50 meV left. The size correction (after Kumagai and Oba) uses a static permittivity of 15.3 to 15.5 by axis, from our DFT code's perturbation theory with r²SCAN. That functional gives this crystal a direct gap of only 0.53 eV, so the permittivity is a rough one, from a coarse k-mesh that avoids the points of high symmetry.", "VASP then ran DD-RSH-CAM on four of the defect's structures and on the perfect cell, with the atoms held. Those are the states that were stable in r²SCAN or might become so, with any other spin that lay lowest in PBEsol but that neither of the two could hold, and the hybrid hasn't tested any other charge. The valence-band top is the perfect cell's highest level, moved by r²SCAN's step from its k-point to the true top, and the gap of 1.5 eV is DD-RSH-CAM's by our DFT code. These values leave out spin–orbit coupling, which hardly changes the ground state's gap. DD-RSH-CAM's share of exact exchange falls from 100% at short range to 9% at long range, which is the inverse of the crystal's electronic permittivity, and is half way between at 0.4 Å. In our tests DD-RSH-CAM gives Cu₂O its measured gap, but makes those of CuCl, CuBr and CuI 0.5 to 0.8 eV too wide.", "As the Fermi level rises through the gap, the defect's charge goes from +1 to −1. (+1/−1) lies 1.36 eV above the valence-band top and 0.15 eV below the conduction-band bottom. It takes more than one electron at once (negative U), and there the charge 0 lies 0.14 eV higher by a hydrogen-like estimate.", "Counting from the valence-band top, the study from r²SCAN's energies, in HSE06's gap of 1.2 eV, has (+1/−1) at 1.01 eV. That puts (+1/−1) 0.24 eV below HSE06's conduction-band bottom.", "At a charge of +1, it has 4 S at 2.69 to 3.07 Å and 1 Cu at 3.27 Å, where Hg had 4 S at 2.54 to 2.60 Å, and lies 0.9 Å off the site. At a charge of −1, it has 5 S at 2.66 to 3.18 Å and 2 Cu at 3.17 to 3.22 Å, where Hg had 4 S at 2.54 to 2.60 Å, and lies 0.8 Å off the site, and one As atom has moved 0.7 Å away from the defect's site.", "At a charge of 0, DD-RSH-CAM leaves a force of 0.9 eV/Å, net of any in the perfect cell, on an atom of a localised state that misses being stable by 0.21 eV, so that state might gain up to some tenths of an eV by relaxing."]}, "run_times": {"this_property": ["Our DFT code, r²SCAN DFPT permittivity and Born charges with their ground state (25 atoms, 100 k-points, further k-points of its own for the field's response): 3.4 min on 16 vCPUs (AMD EPYC).", "Our DFT code, RPA@r²SCAN dielectric matrix at one q-point with its ground state (25 atoms, 1 k-point, 2,134 empty bands, 100 eV screening cutoff): 28 s on 16 vCPUs (AMD EPYC).", "Our DFT code, DD-RSH-CAM single point (25 atoms, 28 k-points): 5.5 min on 16 vCPUs (AMD EPYC).", "Our DFT code, DD-RSH-CAM's screened stand-in single point with band energies (25 atoms, 28 k-points, bands at 2 k-points): 6.5 min on 16 vCPUs (AMD EPYC).", "Our DFT code, HSE06 single point with band energies (25 atoms, 28 k-points, bands at 2 k-points): 4.8 min on 16 vCPUs (AMD EPYC).", "Our DFT code, r²SCAN single point with band energies (25 atoms, 54 k-points, bands at 4 k-points): 15 s on 16 vCPUs (AMD EPYC).", "Our DFT code, r²SCAN DFPT permittivity and Born charges with their ground state (25 atoms, 3×3×3 k-mesh): 11 min on 16 vCPUs (AMD EPYC).", "Our DFT code, r²SCAN DFPT Γ-point phonons with their ground state (25 atoms, 3×3×3 k-mesh): 2.9 min on 16 vCPUs (AMD EPYC).", "pydefect, finite-size charge corrections, 20 runs: 2 to 4 s each on 4 vCPUs, summing to 54 s.", "Its runs, timed or not, include those on the perfect crystal, and the semilocal search for the defect's structures."]}}